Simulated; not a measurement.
{"case": "S in place of Si at the interface of C49-TiSi₂(010) on Si(001)", "method": "The results below are calculated by density functional theory, and not measured. Each follows the name of its functional. The learned potential PET-MAD relaxed 262 starting structures. From its lowest and displacements of the best, r²SCAN in our DFT code (PAW, 500 eV, Gaussian smearing of 0.1 eV) relaxed 21 to 0.02 eV/Å on a shifted 3×3 k-mesh, and gave the listed sites' values on 6×6. The slab has a dipole correction. Its two ends are held, at the distance that PET-MAD's relaxation or else the clean cell gave, unless r²SCAN's stress across it was over 0.3 GPa and so reset that. HSE06, also in our DFT code, ran on the whole cell at r²SCAN's structures. Its value is its difference from r²SCAN on 4×4, added to r²SCAN's. Taking that on 3×3 instead moves the energies and shifts that are given by up to 0.02 eV. For 5 of HSE06's sites our DFT code warned that a state with a gap or unpaired electrons might lie lower, which wasn't pursued. Band edges are the bulk crystal's in the same functional, placed in the cell by the potential at its atoms. For the lower density, only each region's lowest site, and any undistorted rival of a distorted one, were relaxed again by r²SCAN in a wider cell, with spin where they had it and values on 3×3. The meshes leave a change of under about 0.03 eV between the densities unresolved. A site has spin only where a moment is given. Nothing has spin–orbit coupling.", "check_against_measurements": "This method failed its check against measurements: r²SCAN missed 14 segregation and partition energies at silicides and germanides by 0.46 eV (root mean square), against 0.28 eV for guessing zero, though nearly all of those rest on one study each and about half weren't at equilibrium. Its shifts at the lowest site missed 22 measured changes in the effective barrier, mostly at unknown densities of dopant, by 0.26 eV, against 0.29 eV for guessing no change, and had the right sign for only 11 of the 15 that were 0.1 eV or more. No measurement tested the segregation energy from the semiconductor's interior, which site is lowest, the barriers themselves, or any value in HSE06 or at the lower density.", "numerical_checks": "In 24 cases at contacts, r²SCAN single points in VASP came within 0.08 eV of our DFT code's for one segregation energy each and any shift, and a finer k-mesh moved those by up to 0.04 eV. A longer search found no lower site for that energy but for a form of Se in Si that only a dense sheet can take. A slab thinner by a fifth moved four dopants' energies at one contact by up to 0.07 eV from the semiconductor's interior and 0.13 eV from the metal's.", "limits": "This is one ordered interface at 0 K, with one dopant atom in each cell. It has no steps, dislocations, vacancies, clusters or second phases, which can dominate a real sample, and nothing tests whether so much of the dopant would dissolve.", "interface": "Calculated figures here are r²SCAN's, unless another method is named. C49-TiSi₂ (space group Cmcm, with a = 3.53, b = 13.52 and c = 3.57 Å before straining) is laid with its (010) face on Si(001), and its [0 0 1] direction along the semiconductor's [1 3 0]. The semiconductor has r²SCAN's own lattice, and the contact is strained to fit it, by −3.4% along that direction and −2.4% across it. That leaves it under a mean compression of 8.3 GPa, which a relaxed film lacks. That stress raises a dopant's energy inside the contact by about 0.26 eV for each 5 Å³ that it adds, and does the opposite for one that shrinks the crystal. This orientation was picked because it fits a small cell, and needn't be the one in which a real film grows. The Si ends in a plane of 4 Si, with 1 bond between those atoms. The next plane has 5 Si, and the one over it 5 Ti. The bonds from the semiconductor to the contact, up to 1.2 times the sum of the covalent radii, are 6 Si–Si of 2.36 to 2.56 Å and 4 Si–Ti of 2.67 to 2.79 Å. The slab has 29 Å of the semiconductor under 17 Å of the contact. The contact's far face is held on the strained crystal's sites, and is bare. Hydrogen closes every bond of the semiconductor's far face. The learned potential PET-MAD searched over where each crystal ends and how the two lie, with single atoms of Ti and Si added or removed, and r²SCAN relaxed 10 of its lowest structures. The lowest of those was taken. Short anneals with that potential then found no lower arrangement of the same atoms, and in r²SCAN another is only 0.10 eV higher. The search may have missed a lower structure, and kept only abrupt ones, so any mixing or further reaction of the two crystals is left out. The structure wasn't compared with a measured one.", "definitions": "The segregation energy is that of the cell with S on the lowest site found at the interface, less that with it on the lowest found in one side's interior, both in place of Si. It is negative where the dopant prefers the interface, which reaches from about 3.9 Å under the boundary to 4.7 Å over it. The boundary is the height at which Si, below, meets C49-TiSi₂. The energies in sites count from that lowest site at the interface. Every cell is neutral and has one dopant, so in an interior too the dopants form a sheet. Its carriers can pass to the other side, 1 to 2 nm away, so that reference isn't a bulk crystal's at a set Fermi level. The shift is the doped cell's barrier for electrons less the clean cell's, from the electrostatic potential at the deep atoms of each side, so that it includes any band bending in the first 1 to 2 nm. The barrier for holes changes by as much the other way. A barrier lies between the Fermi level and a band edge of bulk Si, and is negative where the Fermi level is in that band. S was also tried in place of Ti or as an interstitial, with DFT only where the potential put that near the lowest. Sites that replace different atoms are compared at the chemical potentials that the crystals Si and TiSi₂ set.", "warnings": ["Some of these results are doubtful; see the notes after them."], "dopant_density_in_1e14_per_cm2": 1.69, "segregation_energy_eV": {"from the interior of Si": {"r2SCAN": -3.31, "HSE06": -3.39}, "from the interior of C49-TiSi₂": {"r2SCAN": -2.49, "HSE06": -2.57}}, "electron_barrier_shift_eV": {"r2SCAN": -0.04, "HSE06": -0.03}, "lowest_site_at_the_interface": {"relaxed_in": "r2SCAN", "place": "the first atomic layer of C49-TiSi₂", "sort": "in place of Si", "height_over_the_boundary_A": 0.8, "neighbours": "1 Si at 2.19 Å and 4 Ti at 2.51 to 2.63 Å", "replaces_atom": 82}, "partition_energy_eV": {"inside C49-TiSi₂ less inside Si": {"r2SCAN": -0.82, "HSE06": -0.82}}, "barriers_eV": {"r2SCAN": {"clean": {"for electrons": 0.4, "for holes": 0.38}, "doped": {"for electrons": 0.36, "for holes": 0.42}}, "HSE06": {"clean": {"for electrons": 0.53, "for holes": 0.62}, "doped": {"for electrons": 0.5, "for holes": 0.65}}}, "at_a_lower_density_in_r2SCAN": {"dopant_density_in_1e14_per_cm2": 0.84, "segregation_energy_eV": {"from the interior of Si": -3.43, "from the interior of C49-TiSi₂": -2.44}, "electron_barrier_shift_eV": 0.01, "neighbours_at_the_interface": "1 Si at 2.20 Å and 4 Ti at 2.50 to 2.62 Å"}, "sites": [{"relaxed_in": "r2SCAN", "place": "the interior of Si", "sort": "in place of Si", "height_over_the_boundary_A": -15.8, "neighbours": "4 Si at 2.45 to 2.48 Å", "replaces_atom": 43, "counts_as_the_interface": false, "energy_eV": {"r2SCAN": 3.31, "HSE06": 3.39}, "raises_the_upper_ends_levels_against_the_lowers_by_eV": {"r2SCAN": 0.47}}, {"relaxed_in": "r2SCAN", "place": "the sixth atomic layer of Si", "sort": "in place of Si", "height_over_the_boundary_A": -7.6, "neighbours": "4 Si at 2.40 to 2.63 Å", "replaces_atom": 58, "counts_as_the_interface": false, "energy_eV": {"r2SCAN": 3.19}, "raises_the_upper_ends_levels_against_the_lowers_by_eV": {"r2SCAN": 0.36}}, {"relaxed_in": "r2SCAN", "place": "the third atomic layer of Si", "sort": "in place of Si", "height_over_the_boundary_A": -3.8, "neighbours": "3 Si at 2.28 to 2.32 Å", "replaces_atom": 79, "largest_move_of_another_atom_A": 1.1, "counts_as_the_interface": true, "energy_eV": {"r2SCAN": 2.14, "HSE06": 2.03}, "electron_barrier_shift_eV": {"r2SCAN": -0.36, "HSE06": -0.49}}, {"relaxed_in": "r2SCAN", "place": "the first atomic layer of Si", "sort": "in place of Si", "height_over_the_boundary_A": -1.3, "neighbours": "3 Si at 2.25 to 2.29 Å", "replaces_atom": 87, "moved_off_that_site_A": 1.2, "counts_as_the_interface": true, "energy_eV": {"r2SCAN": 1.4}, "electron_barrier_shift_eV": {"r2SCAN": -0.04}}, {"relaxed_in": "r2SCAN", "place": "the first atomic layer of C49-TiSi₂", "sort": "in place of Si", "height_over_the_boundary_A": 0.4, "neighbours": "2 Si at 2.31 to 2.32 Å and 4 Ti at 2.73 to 2.79 Å", "replaces_atom": 88, "counts_as_the_interface": true, "energy_eV": {"r2SCAN": 0.99}, "electron_barrier_shift_eV": {"r2SCAN": -0.09}}, {"relaxed_in": "r2SCAN", "place": "the first atomic layer of C49-TiSi₂", "sort": "in place of Si", "height_over_the_boundary_A": 0.7, "neighbours": "4 Ti at 2.51 to 2.54 Å", "replaces_atom": 88, "an_atom_beside_it_bonds_to_one_beside_its_copy_in_the_next_cell": true, "largest_move_of_another_atom_A": 0.7, "counts_as_the_interface": true, "energy_eV": {"r2SCAN": 0.27}, "electron_barrier_shift_eV": {"r2SCAN": null}}, {"relaxed_in": "r2SCAN", "place": "the first atomic layer of C49-TiSi₂", "sort": "in place of Si", "height_over_the_boundary_A": 0.8, "neighbours": "1 Si at 2.19 Å and 4 Ti at 2.51 to 2.63 Å", "replaces_atom": 82, "counts_as_the_interface": true, "energy_eV": {"r2SCAN": 0.0, "HSE06": 0.0}, "electron_barrier_shift_eV": {"r2SCAN": -0.04, "HSE06": -0.03}}, {"relaxed_in": "r2SCAN", "place": "the first atomic layer of C49-TiSi₂", "sort": "in place of Si", "height_over_the_boundary_A": 0.9, "neighbours": "4 Ti at 2.48 to 2.55 Å", "replaces_atom": 94, "counts_as_the_interface": true, "energy_eV": {"r2SCAN": 0.06, "HSE06": 0.14}, "electron_barrier_shift_eV": {"r2SCAN": 0.18, "HSE06": 0.23}}, {"relaxed_in": "r2SCAN", "place": "the interior of C49-TiSi₂", "sort": "in place of Si", "height_over_the_boundary_A": 7.8, "neighbours": "2 Si at 2.43 to 2.46 Å and 6 Ti at 2.50 to 2.72 Å", "replaces_atom": 134, "counts_as_the_interface": false, "energy_eV": {"r2SCAN": 2.49, "HSE06": 2.57}}, {"relaxed_in": "r2SCAN", "place": "the interior of C49-TiSi₂", "sort": "in place of Si", "height_over_the_boundary_A": 10.6, "neighbours": "4 Si at 2.50 to 2.51 Å and 4 Ti at 2.59 to 2.61 Å", "replaces_atom": 148, "counts_as_the_interface": false, "energy_eV": {"r2SCAN": 2.64}}], "change_in_an_electrons_potential_energy": {"about": "In r²SCAN, with the dopant on that lowest site: the median over the other atoms in slices of 4 Å, against the deep atoms of Si.", "height_over_the_boundary_A": [-29, -26, -23, -19, -14, -10, -6, -2, 3, 7, 10, 14, 17], "eV": [0.0, 0.0, 0.0, 0.0, 0.0, 0.0, 0.0, 0.01, 0.05, 0.04, 0.04, 0.04, 0.04]}, "why_null": ["For a shift in sites: a site's form may exist only in a dense sheet, and no wider cell bore it out."], "structures": {"about": "Cartesian positions in Å, both relaxed in r²SCAN. The doped one has the lowest site at the interface, and began from PET-MAD's relaxed structure. Atoms count from 1.", "cell": [[7.6993, 0.0, 0.0], [0.0, 7.6993, 0.0], [0.0, 0.0, 61.1547]], "boundary_z": 37.22, "held_atoms": [1, 2, 9, 10, 17, 18, 25, 26, 33, 34, 35, 36, 37, 38, 39, 40, 141, 143, 144, 149, 151, 152, 157, 159, 160, 165, 167, 168, 173, 175, 176], "clean": ["Si 3.557 3.854 7.873", "Si 3.905 5.779 9.159", "Si 5.825 1.930 10.520", "Si 5.788 3.855 11.880", "Si 0.014 0.005 13.240", "Si 0.016 1.930 14.601", "Si 1.941 5.780 15.962", "Si 1.941 0.005 17.323", "Si 3.558 0.004 7.873", "Si 3.905 1.929 9.159", "Si 5.825 5.779 10.520", "Si 5.788 0.005 11.880", "Si 0.014 3.855 13.240", "Si 0.016 5.780 14.601", "Si 1.941 1.930 15.962", "Si 1.941 3.856 17.323", "Si 7.406 3.855 7.877", "Si 0.056 5.780 9.162", "Si 1.976 1.930 10.520", "Si 1.939 3.855 11.880", "Si 3.864 0.005 13.241", "Si 3.866 1.930 14.602", "Si 5.791 5.780 15.963", "Si 5.791 0.006 17.325", "Si 7.405 0.005 7.877", "Si 0.055 1.930 9.162", "Si 1.977 5.780 10.520", "Si 1.939 0.005 11.880", "Si 3.864 3.855 13.241", "Si 3.866 5.780 14.602", "Si 5.791 1.930 15.963", "Si 5.791 3.855 17.325", "H 2.084 3.853 7.670", "H 4.124 3.854 6.500", "H 2.085 0.004 7.669", "H 4.125 0.004 6.500", "H 0.270 3.855 6.503", "H 5.932 3.857 7.678", "H 5.931 0.006 7.679", "H 0.269 0.005 6.503", "Si 3.865 3.856 18.685", "Si 3.865 5.781 20.047", "Si 5.790 1.931 21.404", "Si 5.790 3.855 22.765", "Si 0.012 0.007 24.131", "Si 0.013 1.932 25.493", "Si 1.941 5.781 26.832", "Si 1.935 7.697 28.195", "Si 3.852 3.857 29.578", "Si 3.865 0.006 18.685", "Si 3.864 1.931 20.046", "Si 5.791 5.781 21.406", "Si 5.791 0.008 22.765", "Si 0.011 3.855 24.130", "Si 0.007 5.780 25.491", "Si 1.941 1.932 26.847", "Si 1.947 3.865 28.195", "Si 3.840 0.003 29.572", "Si 0.017 3.856 18.685", "Si 0.017 5.780 20.047", "Si 1.941 1.931 21.411", "Si 1.941 3.857 22.774", "Si 3.871 0.007 24.130", "Si 3.869 1.931 25.493", "Si 5.791 5.781 26.871", "Si 5.788 0.012 28.233", "Si 0.042 3.861 29.572", "Si 0.017 0.006 18.685", "Si 0.018 1.931 20.046", "Si 1.941 5.781 21.410", "Si 1.941 0.006 22.774", "Si 3.869 3.856 24.131", "Si 3.875 5.782 25.491", "Si 5.791 1.931 26.862", "Si 5.794 3.851 28.233", "Si 0.031 0.006 29.578", "Si 3.858 5.783 30.941", "Si 5.791 1.932 32.186", "Si 5.746 3.801 33.576", "Si 7.690 7.697 35.047", "Si 0.005 1.911 36.420", "Si 3.450 6.584 38.231", "Si 3.818 1.926 30.931", "Si 5.791 5.782 32.290", "Si 5.836 0.063 33.577", "Si 7.598 3.819 35.003", "Si 7.041 5.776 36.259", "Si 1.941 1.935 37.767", "Si 0.025 5.780 30.941", "Si 1.941 1.932 32.390", "Si 1.907 3.900 33.739", "Si 3.984 0.047 35.004", "Si 3.878 1.955 36.421", "Si 6.501 0.504 38.177", "Si 0.065 1.937 30.931", "Si 1.941 5.782 32.319", "Si 1.975 7.664 33.739", "Si 3.892 3.867 35.048", "Si 4.540 5.789 36.260", "Si 5.080 3.367 38.178", "Ti 1.166 7.320 38.961", "Ti 6.557 0.385 42.940", "Si 1.170 7.319 43.556", "Si 7.329 6.559 40.881", "Si 0.401 1.165 40.927", "Ti 4.208 1.212 38.957", "Ti 1.941 1.936 42.971", "Si 4.256 1.167 43.559", "Si 2.696 0.401 40.921", "Si 3.481 2.706 40.927", "Ti 2.716 4.250 38.961", "Ti 0.389 5.016 42.934", "Si 2.711 4.252 43.556", "Si 1.185 3.470 40.921", "Si 1.941 5.785 40.912", "Ti 7.373 2.658 38.957", "Ti 5.024 3.486 42.940", "Si 7.325 2.704 43.559", "Si 5.790 1.936 40.916", "Si 6.557 4.242 40.883", "Ti 5.791 5.785 38.748", "Ti 3.493 6.555 42.934", "Si 5.790 5.785 43.573", "Si 4.252 5.012 40.881", "Si 5.024 7.328 40.883", "Si 0.433 4.986 38.231", "Ti 2.710 0.396 45.803", "Si 0.400 1.162 45.160", "Ti 5.790 1.936 45.805", "Si 3.481 2.709 45.160", "Ti 4.252 5.016 45.806", "Si 1.941 5.785 45.165", "Ti 1.171 3.476 45.803", "Si 6.561 4.243 45.169", "Ti 7.329 6.555 45.806", "Si 5.020 7.327 45.169", "Ti 0.401 1.166 49.816", "Si 2.710 0.396 50.507", "Si 1.171 7.326 47.814", "Si 1.941 1.936 47.817", "Ti 4.250 1.166 52.649", "Si 1.941 1.936 52.151", "Si 2.711 0.397 54.654", "Si 3.480 2.706 54.655", "Ti 3.481 2.706 49.816", "Si 5.790 1.936 50.507", "Si 4.251 1.166 47.815", "Si 5.020 3.476 47.819", "Ti 7.330 2.706 52.649", "Si 5.020 3.476 52.151", "Si 5.790 1.936 54.654", "Si 6.560 4.246 54.655", "Ti 1.941 5.786 49.816", "Si 4.250 5.016 50.507", "Si 2.710 4.246 47.814", "Si 3.480 6.557 47.819", "Ti 5.790 5.786 52.649", "Si 3.481 6.556 52.150", "Si 4.250 5.016 54.654", "Si 5.020 7.326 54.655", "Ti 6.560 4.246 49.818", "Si 1.171 3.476 50.507", "Si 7.330 2.706 47.815", "Si 0.401 5.015 47.819", "Ti 2.710 4.246 52.649", "Si 0.401 5.016 52.150", "Si 1.171 3.476 54.654", "Si 1.941 5.786 54.655", "Ti 5.021 7.326 49.818", "Si 7.330 6.556 50.507", "Si 5.790 5.786 47.816", "Si 6.561 0.396 47.819", "Ti 1.171 7.326 52.649", "Si 6.560 0.396 52.151", "Si 7.330 6.556 54.654", "Si 0.401 1.166 54.655"], "doped": ["Si 3.557 3.854 7.819", "Si 3.905 5.779 9.104", "Si 5.824 1.944 10.466", "Si 5.783 3.873 11.825", "Si 0.008 0.034 13.186", "Si 0.007 1.963 14.547", "Si 1.931 5.824 15.908", "Si 1.928 0.053 17.270", "Si 3.558 0.004 7.819", "Si 3.905 1.929 9.105", "Si 5.824 5.794 10.465", "Si 5.783 0.023 11.825", "Si 0.008 3.884 13.186", "Si 0.007 5.813 14.547", "Si 1.931 1.975 15.909", "Si 1.928 3.904 17.270", "Si 7.406 3.855 7.823", "Si 0.056 5.780 9.107", "Si 1.975 1.944 10.465", "Si 1.934 3.873 11.825", "Si 3.858 0.035 13.187", "Si 3.857 1.963 14.548", "Si 5.781 5.824 15.910", "Si 5.777 0.054 17.271", "Si 7.405 0.005 7.823", "Si 0.055 1.930 9.107", "Si 1.976 5.794 10.465", "Si 1.934 0.023 11.826", "Si 3.858 3.884 13.187", "Si 3.857 5.813 14.548", "Si 5.781 1.975 15.910", "Si 5.777 3.903 17.271", "H 2.084 3.853 7.615", "H 4.124 3.854 6.445", "H 2.085 0.004 7.614", "H 4.125 0.004 6.446", "H 0.270 3.855 6.449", "H 5.932 3.857 7.624", "H 5.931 0.006 7.625", "H 0.269 0.005 6.448", "Si 3.851 3.915 18.632", "Si 3.847 5.844 19.994", "Si 5.772 2.006 21.351", "Si 5.768 3.932 22.713", "Si -0.010 0.096 24.080", "Si -0.013 2.025 25.443", "Si 1.915 5.887 26.780", "Si 1.904 7.804 28.147", "Si 3.822 3.974 29.534", "Si 3.850 0.065 18.632", "Si 3.846 1.994 19.994", "Si 5.772 5.855 21.354", "Si 5.770 0.086 22.712", "Si -0.012 3.944 24.079", "Si -0.019 5.873 25.440", "Si 1.916 2.035 26.798", "Si 1.922 3.975 28.143", "Si 3.809 0.118 29.525", "Si 0.003 3.915 18.632", "Si 0.000 5.844 19.994", "Si 1.922 2.006 21.358", "Si 1.918 3.935 22.721", "Si 3.848 0.098 24.076", "Si 3.843 2.024 25.441", "Si 5.761 5.886 26.818", "Si 5.754 0.120 28.180", "Si 0.013 3.987 29.513", "Si 0.003 0.065 18.632", "Si 0.000 1.994 19.993", "Si 1.922 5.855 21.358", "Si 1.919 0.084 22.721", "Si 3.846 3.945 24.078", "Si 3.848 5.876 25.436", "Si 5.763 2.037 26.811", "Si 5.762 3.960 28.182", "Si -0.006 0.127 29.526", "Si 3.826 5.904 30.899", "Si 5.761 2.072 32.132", "Si 5.710 3.930 33.543", "Si 7.652 7.837 35.037", "Si -0.035 2.046 36.417", "S 3.504 6.442 37.977", "Si 3.780 2.044 30.887", "Si 5.761 5.909 32.248", "Si 5.836 0.207 33.515", "Si 7.556 3.944 34.977", "Si 7.026 5.899 36.250", "Si 1.925 1.959 37.770", "Si -0.009 5.904 30.890", "Si 1.890 2.066 32.335", "Si 1.845 4.037 33.680", "Si 3.964 0.248 34.894", "Si 3.812 2.115 36.381", "Si 6.563 0.438 38.244", "Si 0.026 2.069 30.867", "Si 1.904 5.921 32.271", "Si 1.923 7.808 33.692", "Si 3.823 4.007 34.984", "Si 4.507 5.988 36.081", "Si 5.065 3.311 38.123", "Ti 1.236 7.277 38.915", "Ti 6.562 0.359 42.923", "Si 1.170 7.295 43.554", "Si 7.335 6.519 40.856", "Si 0.414 1.126 40.899", "Ti 4.198 1.100 38.920", "Ti 1.948 1.906 42.948", "Si 4.259 1.141 43.557", "Si 2.711 0.359 40.916", "Si 3.490 2.668 40.891", "Ti 2.729 4.256 38.928", "Ti 0.402 4.985 42.929", "Si 2.714 4.218 43.558", "Si 1.191 3.448 40.904", "Si 1.947 5.756 40.918", "Ti 7.360 2.651 38.947", "Ti 5.026 3.451 42.930", "Si 7.332 2.676 43.550", "Si 5.794 1.890 40.893", "Si 6.564 4.213 40.890", "Ti 5.756 5.742 38.840", "Ti 3.488 6.525 42.957", "Si 5.797 5.758 43.562", "Si 4.255 4.973 40.920", "Si 5.023 7.283 40.912", "Si 0.386 4.980 38.161", "Ti 2.714 0.374 45.801", "Si 0.403 1.142 45.158", "Ti 5.794 1.915 45.800", "Si 3.485 2.683 45.161", "Ti 4.255 4.994 45.802", "Si 1.943 5.761 45.162", "Ti 1.174 3.454 45.801", "Si 6.567 4.220 45.160", "Ti 7.333 6.534 45.803", "Si 5.027 7.303 45.164", "Ti 0.402 1.157 49.815", "Si 2.711 0.390 50.505", "Si 1.173 7.311 47.812", "Si 1.943 1.921 47.816", "Ti 4.250 1.166 52.649", "Si 1.941 1.934 52.150", "Si 2.711 0.397 54.654", "Si 3.480 2.706 54.655", "Ti 3.482 2.696 49.814", "Si 5.791 1.930 50.506", "Si 4.253 1.151 47.813", "Si 5.022 3.461 47.816", "Ti 7.330 2.706 52.649", "Si 5.021 3.474 52.151", "Si 5.790 1.936 54.654", "Si 6.560 4.246 54.655", "Ti 1.942 5.776 49.815", "Si 4.251 5.009 50.506", "Si 2.713 4.231 47.813", "Si 3.483 6.541 47.816", "Ti 5.790 5.786 52.649", "Si 3.481 6.553 52.150", "Si 4.250 5.016 54.654", "Si 5.020 7.326 54.655", "Ti 6.562 4.237 49.816", "Si 1.171 3.469 50.505", "Si 7.332 2.690 47.813", "Si 0.403 5.000 47.817", "Ti 2.710 4.246 52.649", "Si 0.401 5.014 52.150", "Si 1.171 3.476 54.654", "Si 1.941 5.786 54.655", "Ti 5.022 7.316 49.816", "Si 7.331 6.549 50.506", "Si 5.793 5.770 47.814", "Si 6.564 0.380 47.817", "Ti 1.171 7.326 52.649", "Si 6.561 0.394 52.150", "Si 7.330 6.556 54.654", "Si 0.401 1.166 54.655"]}, "notes_on_the_results": {"warnings": ["In r²SCAN a site in the first atomic layer of C49-TiSi₂ is only 0.06 eV over the interface's lowest and gives a shift of +0.18 eV, so the shift hangs on which is taken.", "On some of the other sites r²SCAN's Fermi level reaches a band edge, which limits their shifts.", "In r²SCAN the fit leaves C49-TiSi₂ under a mean pressure of 8.3 GPa, which can move a misfitting dopant's energy there by tenths of an eV from a relaxed film's.", "A form of the main sites' sort that r²SCAN puts up to 0.4 eV lower was set aside, in which an atom beside S bonds to one beside its copy in the next cell. Where such forms were tried in a wider cell of bulk-like Si, they didn't survive.", "In r²SCAN a site about halfway to the interior of Si differs from the like site there by −0.11 eV, so that reference depends on its depth or its neighbours."]}, "run_times": ["r²SCAN relaxation in our DFT code, 32 runs (176 to 352 atoms): 152 to 579 s each on 16 vCPUs (AMD EPYC).", "search of the dopant's sites with the learned potential PET-MAD (176 atoms): 589 s on 16 vCPUs (Intel Xeon).", "r²SCAN single point in our DFT code, 28 runs (2 to 352 atoms): 3 to 545 s each on 16 vCPUs (AMD EPYC, Intel Xeon).", "HSE06 single point in our DFT code, 6 runs (176 atoms): 371 to 773 s each on 60 vCPUs (Intel Xeon).", "HSE06 single point in our DFT code, 6 runs (176 atoms): 256 to 359 s each on 32 vCPUs (AMD EPYC).", "r²SCAN single point in our DFT code, 3 runs (352 atoms): 383 to 424 s each on 32 vCPUs (AMD EPYC).", "r²SCAN band edges of a bulk crystal in our DFT code, 2 runs (2 atoms): 5 s each on 16 vCPUs (AMD EPYC).", "HSE06 band edges of a bulk crystal in our DFT code (2 atoms): 7 s on 16 vCPUs (AMD EPYC)."]}